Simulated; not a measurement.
{"formula": "LiTl3F6", "space_group": "Fm-3m", "property": "Bader charges", "method": {"name": "r²SCAN, with Bader's analysis of the density", "program": "our DFT code", "known_error": "In our tests on over 100 crystals, our DFT code's and VASP's mean charges of an element differed by 0.01 e in the median, and by about 0.3 e at most, in perchlorates, where our DFT code's match a calculation with all the electrons."}, "notes": ["Sites are numbered by element in the order of the structure's list, and are given only where an element's atoms differ by 0.05 e or more.", "A Bader charge is not an oxidation state: in a salt it's usually smaller, and in an alloy it also counts how the atoms share the space.", "Our own script averages the atoms' charges, and gives any maximum of the density on a bond between two like atoms of a non-metal or metalloid to those atoms.", "The values leave out spin–orbit coupling.", "The remaining notes are on the crystal's structure and ground state.", "The gap of a halide in r²SCAN is typically 25 to 35% too narrow, by our tests."], "structure": {"cell": {"a": 8.49}, "sites": [["Li", "4a", 0, 0, 0], ["Tl", "4b", 0.5, 0.5, 0.5], ["Tl", "8c", 0.25, 0.25, 0.25], ["F", "24e", 0.244, 0, 0]], "relaxed_in": "r²SCAN", "starting_structure": "a calculated one from the Open Quantum Materials Database"}, "values": {"mean_charges_e": {"Li": 0.93, "Tl": 1.22, "F": -0.77}, "charges_of_unlike_sites_e": {"Tl1": 1.89, "Tl2": 0.89}, "mean_basin_volumes_Å3": {"Li": 3.1, "Tl": 22.0, "F": 14.0}}, "ground_state": {"method": "r²SCAN", "program": "our DFT code", "energy_above_hull_meV_per_atom": 10, "magnetic_order": "none"}, "notes_on_the_results": {"notes": ["The remaining notes are on the crystal's structure and ground state.", "The crystal's relaxation began in space group I4/m with 10 atoms in the primitive cell, and ended within 0.03 Å of the higher symmetry of space group Fm-3m."]}, "run_times": {"this_property": ["Our DFT code, r²SCAN single point with Bader charges (10 atoms, 6×6×6 k-mesh): 12 s on 4 vCPUs (Intel Xeon)."]}}